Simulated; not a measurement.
{"formula": "Ca2Ag3Al", "space_group": "Fmmm", "property": "Bader charges", "method": {"name": "r²SCAN, with Bader's analysis of the density", "program": "our DFT code", "known_error": "In our tests on over 100 crystals, our DFT code's and VASP's mean charges of an element differed by 0.01 e in the median, and by about 0.3 e at most, in perchlorates, where our DFT code's match a calculation with all the electrons."}, "notes": ["A Bader charge is not an oxidation state: in a salt it's usually smaller, and in an alloy it also counts how the atoms share the space.", "Our own script averages the atoms' charges, and gives any maximum of the density on a bond between two like atoms of a non-metal or metalloid to those atoms.", "Electrons between the atoms, as in an electride, count as an atom's unless the density has a maximum there."], "structure": {"cell": {"a": 7.361, "b": 9.333, "c": 16.212}, "sites": [["Ca", "8f", 0.25, 0.25, 0.25], ["Ca", "8g", 0.2441, 0, 0], ["Ag", "8i", 0, 0, 0.1717], ["Ag", "16m", 0, 0.241, 0.4142], ["Al", "8i", 0, 0, 0.333]], "relaxed_in": "r²SCAN", "starting_structure": "a calculated one from the Alexandria database"}, "values": {"mean_charges_e": {"Ca": 1.39, "Ag": -1.06, "Al": 0.38}, "mean_basin_volumes_Å3": {"Ca": 14.6, "Ag": 29.9, "Al": 20.4}}, "ground_state": {"method": "r²SCAN", "program": "our DFT code", "energy_above_hull_meV_per_atom": 69, "magnetic_order": "none"}, "notes_on_the_results": {"notes": ["The remaining notes are on the crystal's structure and ground state.", "The crystal lies 69 meV per atom above another structure of this formula, one from Alexandria in space group P6_3/mmc."]}, "run_times": {"this_property": ["Our DFT code, r²SCAN single point with Bader charges (12 atoms, 320 k-points): 24 s on 16 vCPUs (Intel Xeon)."]}}